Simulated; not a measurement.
{"material": "Ti₅Ge₃ on InP(001)", "family": "semiconductors under one contact", "design": {"semiconductor": "InP", "face": "(001)", "contact": "Ti5Ge3"}, "name": "Ti₅Ge₃ on InP(001)", "semiconductor": "InP", "semiconductor_face": "(001)", "contact": "Ti5Ge3", "contact_structure": "Mn₅Si₃ type", "contact_space_group": "P6_3/mcm", "spin": "none, so any magnetic order is left out", "terminating_element": null, "segregated_element": null, "method": "Periodic cells of alternating semiconductor and contact, each with two interfaces and its own orientation of the contact, which takes the strain. The learned potential PET-MAD chose each cell's endings and arrangement. Our DFT code then relaxed all but the semiconductor's middle in r²SCAN (PAW, 480 eV). A barrier joins r²SCAN's Fermi level to the bulk's HSE06 band edges through the electrostatic potential in that middle, with spin–orbit coupling in the valence edge. It and the interface energy are means of the cell's two interfaces. The interface energy is against the bulk semiconductor and the strained contact, whose strain energy is the learned potential's, at the chemical potentials given, which are in the middle of any range that is left free, and against the pure element for any added atoms. That with no reservoir has each cell at the potentials that favour it least, of those that the two crystals allow. A relaxation has settled once its forces are under 0.12 eV/Å and the next step promises under 0.03 eV, or once they are under 0.35 eV/Å and two steps have gained under 0.03 eV.", "check_against_measurements": {"summary": "The calculated electron barriers were compared with 84 published values, for cleanly laid metals and a few silicides on 16 semiconductors, and their difference between two semiconductors under one contact was 0.42 eV off (root mean square), or 0.38 eV without two partly finished cases. Diamond, SiC, GaN and ZnO were then set aside, as their barriers had been 0.6 to 1.2 eV off in separate checks of changing the contact, and on the other eleven it was 0.30 eV off, against 0.58 eV for predicting none, with barriers that were 0.16 eV too low on average, and nearly 0.4 eV on ZnS, ZnTe and CdTe. The difference between two contacts on one III–V crystal was worse than predicting none, and so was that between two nitrides or other such compounds on Si or Ge. On Ge, counting a later comparison, six of the seven contacts that were calculated under 0.35 eV measure 0.49 to 0.60. The ordered alloys, InAs, GaSb, AlSb, AlP, BP, BAs, BeTe, CdSe, the polar faces of CdS, compound contacts on any of these but Si and Ge, hole barriers, interface energies and the effect of changing the face are unchecked.", "properties": {"electron barrier": {"bar": "missed, with an error in a change of 0.42 eV, against a bar of 0.40 and 1.50 for predicting no change, once two partly finished cases are counted", "least_change_taken_as_resolved": "0.45 eV"}}, "failed": {"a barrier's change between two contacts on one III–V crystal": "an error in a change of 0.22 eV, against a bar of 0.40 and 0.17 for predicting no change", "a barrier's change between two nitrides or other such compounds on Si or Ge": "an error in a change of 0.36 eV, against a bar of 0.40 and 0.26 for predicting no change"}}, "notes": ["with one cell, the barrier is that of the arrangement found, and another search could give a different one", "every interface is clean and at 0 K; the search lets the outer 3 to 4 Å of each crystal mix, which for a reactive metal can take up most or all of the contact, as that may be only 11 Å thick", "the search is short and can miss the lowest arrangement, and the barriers have no image lowering or band bending", "the k-mesh is shifted to leave out the zone's centre, so states at a band's very edge aren't sampled; a negative barrier means that the Fermi level lies in the band, and its size is rough", "VASP supplied the band edges' small steps from the k-mesh to the true extrema, and the spin–orbit shift"], "caution": "Some of these results are doubtful; see the notes after them.", "electron_barrier_eV": 0.31, "hole_barrier_eV": 1.02, "hse06_band_gap_eV": 1.34, "interface_energy_J_per_m2": 0.1, "interface_energy_with_no_reservoir_J_per_m2": 0.8, "values_are": "means over the cells", "cells_without_a_result": 0, "barrier_standard_error_eV": 0.14, "barrier_standard_error_is": "from the 0.14 eV by which such a contact's cells usually scatter", "chemical_potentials_against_the_elements_eV": {"In": -0.38, "P": -0.38, "Ti": -0.61, "Ge": -1.01}, "cells": [{"contact_face": "(11-21)", "contact_strains_percent": [2.8, 1.0], "area_angstrom2": 87.1, "formula": "Ge23In40P46Ti47", "electron_barrier_eV": 0.31, "hole_barrier_eV": 1.02, "interface_energy_J_per_m2": 0.1, "k_mesh": [4, 4, 1], "largest_force_eV_per_angstrom": 0.094, "relaxation_settled": true, "thickest_mixed_layer_angstrom": 1.3, "contact_atoms": 70, "contact_atoms_over_3.6_angstrom_from_the_semiconductors": 35, "structure_from_the_learned_potential": {"lattice_angstrom": [[4.174, 8.349, 0.0], [-8.349, 4.174, 0.0], [-5.279, -1.291, 38.135]], "species": ["Ti", "Ti", "Ti", "Ti", "Ti", "Ti", "Ti", "Ge", "Ge", "Ge", "Ti", "Ge", "Ti", "Ge", "Ge", "Ti", "Ti", "Ti", "Ti", "Ti", "Ti", "P", "Ti", "P", "P", "P", "P", "Ti", "In", "In", "In", "In", "In", "P", "P", "P", "P", "P", "In", "In", "In", "In", "In", "P", "P", "P", "P", "P", "In", "In", "In", "In", "In", "P", "P", "P", "P", "P", "In", "In", "In", "In", "In", "P", "P", "P", "P", "P", "In", "In", "In", "In", "In", "P", "P", "P", "P", "P", "In", "In", "In", "In", "In", "P", "P", "P", "P", "P", "In", "In", "In", "In", "In", "P", "P", "P", "P", "P", "In", "In", "In", "In", "In", "P", "P", "P", "P", "P", "Ti", "Ti", "Ti", "Ti", "Ti", "Ti", "Ti", "Ge", "P", "Ti", "Ge", "Ti", "Ge", "Ge", "Ge", "Ti", "Ti", "Ti", "Ti", "Ti", "Ti", "Ti", "Ti", "Ge", "Ge", "Ge", "Ti", "Ti", "Ge", "Ge", "Ge", "Ti", "Ti", "Ti", "Ti", "Ti", "Ti", "Ti", "Ti", "Ge", "Ge", "Ge", "Ti", "Ti", "Ge", "Ge", "Ge", "Ti"], "cartesian_positions_angstrom": [[-3.666, 2.328, -16.066], [-2.576, 9.688, -16.058], [1.607, 7.516, -16.048], [-4.727, 7.178, -16.022], [-0.511, 1.646, -16.011], [-1.582, 6.491, -15.974], [0.879, 4.372, -15.242], [-5.044, 9.617, -14.945], [-1.699, 3.808, -14.909], [-6.569, 5.864, -14.64], [-3.977, 12.048, -14.587], [-5.558, 2.962, -14.453], [-3.973, 5.107, -14.448], [1.95, 9.201, -14.125], [-2.935, 7.7, -14.09], [-0.576, 8.657, -13.807], [1.889, 6.573, -13.142], [-1.351, 5.61, -13.05], [-5.414, 7.557, -13.052], [-0.182, 2.231, -12.991], [-3.355, 10.081, -12.825], [0.776, 4.452, -12.707], [-6.066, 4.375, -12.253], [3.858, 8.16, -12.227], [-0.86, 10.376, -12.036], [-3.837, 5.559, -12.031], [-0.125, 7.251, -11.826], [1.508, 8.854, -11.404], [-2.273, 3.287, -11.24], [2.819, 6.042, -10.441], [-6.579, 6.482, -10.43], [-2.065, 6.418, -10.162], [-2.573, 10.34, -10.03], [2.143, 8.324, -9.068], [-6.241, 4.275, -9.004], [-2.082, 4.251, -8.838], [2.09, 4.173, -8.792], [-2.078, 8.359, -8.601], [0.174, 8.315, -7.413], [-4.198, 4.165, -7.436], [-4.221, 8.301, -7.235], [-0.006, 0.05, -7.496], [-0.014, 4.189, -7.35], [-4.161, 2.075, -5.947], [-4.186, 6.188, -5.866], [-4.181, 10.496, -5.933], [-0.004, 2.076, -5.92], [0.014, 6.269, -5.889], [2.087, 6.262, -4.428], [-2.087, 2.087, -4.428], [-2.087, 6.262, -4.428], [-2.087, 10.436, -4.428], [-6.262, 6.262, -4.428], [2.087, 8.349, -2.952], [-2.087, 4.174, -2.952], [-2.087, 8.349, -2.952], [-6.262, 4.174, -2.952], [2.087, 4.174, -2.952], [-4.174, 8.349, -1.476], [0.0, 0.0, -1.476], [0.0, 4.174, -1.476], [0.0, 8.349, -1.476], [-4.174, 4.174, -1.476], [-4.174, 10.436, 0.0], [0.0, 2.087, 0.0], [0.0, 6.262, 0.0], [-4.174, 2.087, 0.0], [-4.174, 6.262, 0.0], [-2.087, 6.262, 1.476], [-2.087, 10.436, 1.476], [-6.262, 6.262, 1.476], [2.087, 6.262, 1.476], [-2.087, 2.087, 1.476], [-2.087, 8.349, 2.952], [-6.262, 4.174, 2.952], [2.087, 4.174, 2.952], [2.087, 8.349, 2.952], [-2.087, 4.174, 2.952], [0.0, 4.174, 4.428], [0.0, 8.349, 4.428], [-4.174, 4.174, 4.428], [-4.174, 8.349, 4.428], [0.0, 0.0, 4.428], [-0.027, 6.243, 5.914], [-4.159, 2.093, 5.884], [-4.226, 6.262, 5.893], [-4.131, 10.444, 5.895], [0.017, 2.088, 5.972], [-6.235, 6.295, 7.484], [2.114, 6.212, 7.308], [-2.114, 2.14, 7.404], [-2.159, 6.208, 7.354], [-2.04, 10.453, 7.375], [-2.126, 8.319, 8.779], [1.975, 8.3, 8.767], [-2.238, 4.194, 8.934], [-6.086, 4.14, 8.938], [-6.106, 8.435, 8.948], [-0.005, 0.102, 9.989], [-0.026, 4.467, 10.14], [-0.088, 8.049, 10.292], [-3.962, 8.578, 10.557], [-4.16, 4.222, 10.818], [-0.04, 2.24, 11.438], [0.206, 10.088, 11.881], [-1.102, 6.212, 12.102], [3.472, 7.557, 12.254], [-5.719, 7.144, 12.765], [-1.731, 1.569, 12.96], [-1.627, 8.693, 13.002], [-3.555, 6.097, 13.023], [-6.943, 5.007, 13.062], [0.431, 4.016, 13.133], [-4.599, 9.322, 13.195], [-4.439, 3.006, 13.936], [-2.042, 3.972, 14.16], [-2.652, 10.734, 14.225], [-0.866, 6.476, 14.526], [0.677, 8.616, 14.53], [3.296, 7.852, 14.604], [1.695, 5.661, 14.735], [-3.198, 7.721, 14.978], [0.128, 1.952, 14.999], [-5.778, 7.156, 15.294], [-6.526, 4.071, 16.027], [-4.339, 9.957, 16.04], [-3.327, 5.128, 16.059], [-1.276, 9.309, 16.043], [-0.206, 4.406, 16.084], [-2.354, 1.935, 16.112], [1.181, 7.19, 16.905], [-1.339, 6.627, 17.144], [3.539, 8.232, 17.19], [2.084, 4.532, 17.472], [0.47, 2.339, 17.591], [-3.682, 7.912, 17.576], [-5.297, 5.72, 17.64], [-1.888, 3.631, 17.991], [-2.584, 10.37, 18.002], [-4.412, 3.095, 18.287], [-1.946, 1.016, 19.101], [-0.932, 8.327, 19.052], [-3.033, 5.837, 19.071], [-7.168, 4.469, 19.105], [-5.075, 10.34, 19.115], [0.133, 5.118, 19.073], [-5.773, 7.22, 19.886], [0.051, 2.505, 20.203], [-3.417, 8.29, 20.181], [-4.907, 4.573, 20.538], [-2.328, 10.745, 20.606], [-2.303, 3.798, 20.596], [0.26, 9.966, 20.663], [3.681, 7.864, 21.039], [-1.202, 6.259, 20.962], [1.152, 7.313, 21.235]]}, "structure_relaxed_in_r2scan": {"lattice_angstrom": [[4.174, 8.349, 0.0], [-8.349, 4.174, 0.0], [-5.299, -1.258, 38.143]], "species": ["Ti", "Ti", "Ti", "Ti", "Ti", "Ti", "Ti", "Ge", "Ge", "Ge", "Ti", "Ge", "Ti", "Ge", "Ge", "Ti", "Ti", "Ti", "Ti", "Ti", "Ti", "P", "Ti", "P", "P", "P", "P", "Ti", "In", "In", "In", "In", "In", "P", "P", "P", "P", "P", "In", "In", "In", "In", "In", "P", "P", "P", "P", "P", "In", "In", "In", "In", "In", "P", "P", "P", "P", "P", "In", "In", "In", "In", "In", "P", "P", "P", "P", "P", "In", "In", "In", "In", "In", "P", "P", "P", "P", "P", "In", "In", "In", "In", "In", "P", "P", "P", "P", "P", "In", "In", "In", "In", "In", "P", "P", "P", "P", "P", "In", "In", "In", "In", "In", "P", "P", "P", "P", "P", "Ti", "Ti", "Ti", "Ti", "Ti", "Ti", "Ti", "Ge", "P", "Ti", "Ge", "Ti", "Ge", "Ge", "Ge", "Ti", "Ti", "Ti", "Ti", "Ti", "Ti", "Ti", "Ti", "Ge", "Ge", "Ge", "Ti", "Ti", "Ge", "Ge", "Ge", "Ti", "Ti", "Ti", "Ti", "Ti", "Ti", "Ti", "Ti", "Ge", "Ge", "Ge", "Ti", "Ti", "Ge", "Ge", "Ge", "Ti"], "cartesian_positions_angstrom": [[-3.659, 2.33, -16.054], [-2.567, 9.687, -16.078], [1.622, 7.505, -16.026], [-4.708, 7.17, -16.026], [-0.492, 1.643, -16.001], [-1.569, 6.491, -15.96], [0.876, 4.38, -15.242], [-5.037, 9.608, -14.939], [-1.684, 3.802, -14.902], [-6.55, 5.875, -14.629], [-3.987, 12.058, -14.578], [-5.576, 2.986, -14.476], [-3.945, 5.1, -14.421], [1.956, 9.23, -14.124], [-2.937, 7.71, -14.11], [-0.566, 8.681, -13.807], [1.89, 6.622, -13.165], [-1.326, 5.652, -13.096], [-5.378, 7.61, -13.028], [-0.167, 2.228, -12.964], [-3.326, 10.092, -12.827], [0.792, 4.458, -12.722], [-6.072, 4.372, -12.278], [3.897, 8.138, -12.183], [-0.822, 10.375, -11.988], [-3.89, 5.685, -11.999], [-0.11, 7.256, -11.801], [1.592, 8.845, -11.418], [-2.341, 3.291, -11.248], [2.846, 6.008, -10.491], [-6.669, 6.421, -10.402], [-2.068, 6.438, -10.178], [-2.569, 10.333, -10.045], [2.138, 8.32, -9.066], [-6.251, 4.256, -8.971], [-2.102, 4.268, -8.857], [2.08, 4.182, -8.835], [-2.09, 8.356, -8.595], [0.169, 8.307, -7.416], [-4.199, 4.168, -7.43], [-4.241, 8.294, -7.251], [-0.017, 0.05, -7.491], [-0.027, 4.185, -7.374], [-4.16, 2.072, -5.94], [-4.19, 6.192, -5.859], [-4.186, 10.488, -5.93], [-0.004, 2.081, -5.92], [0.012, 6.257, -5.89], [2.087, 6.262, -4.428], [-2.087, 2.087, -4.428], [-2.087, 6.262, -4.428], [-2.087, 10.436, -4.428], [-6.262, 6.262, -4.428], [2.087, 8.349, -2.952], [-2.087, 4.174, -2.952], [-2.087, 8.349, -2.952], [-6.262, 4.174, -2.952], [2.087, 4.174, -2.952], [-4.174, 8.349, -1.476], [0.0, 0.0, -1.476], [0.0, 4.174, -1.476], [0.0, 8.349, -1.476], [-4.174, 4.174, -1.476], [-4.174, 10.436, 0.0], [0.0, 2.087, 0.0], [0.0, 6.262, 0.0], [-4.174, 2.087, 0.0], [-4.174, 6.262, 0.0], [-2.087, 6.262, 1.476], [-2.087, 10.436, 1.476], [-6.262, 6.262, 1.476], [2.087, 6.262, 1.476], [-2.087, 2.087, 1.476], [-2.087, 8.349, 2.952], [-6.262, 4.174, 2.952], [2.087, 4.174, 2.952], [2.087, 8.349, 2.952], [-2.087, 4.174, 2.952], [0.0, 4.174, 4.428], [0.0, 8.349, 4.428], [-4.174, 4.174, 4.428], [-4.174, 8.349, 4.428], [0.0, 0.0, 4.428], [-0.037, 6.243, 5.904], [-4.169, 2.09, 5.873], [-4.223, 6.264, 5.89], [-4.135, 10.442, 5.888], [0.012, 2.085, 5.962], [-6.238, 6.286, 7.48], [2.104, 6.198, 7.296], [-2.129, 2.126, 7.39], [-2.16, 6.21, 7.366], [-2.043, 10.448, 7.374], [-2.133, 8.328, 8.794], [1.959, 8.285, 8.75], [-2.246, 4.174, 8.916], [-6.089, 4.135, 8.924], [-6.126, 8.432, 8.941], [-0.018, 0.127, 9.965], [-0.041, 4.442, 10.136], [-0.09, 8.095, 10.307], [-3.984, 8.633, 10.571], [-4.162, 4.268, 10.809], [0.047, 2.217, 11.458], [0.236, 10.095, 11.885], [-1.061, 6.225, 12.062], [3.591, 7.576, 12.241], [-5.706, 7.14, 12.769], [-1.708, 1.606, 12.954], [-1.631, 8.658, 13.008], [-3.523, 6.078, 13.049], [-6.923, 4.965, 13.105], [0.395, 4.072, 13.116], [-4.548, 9.281, 13.215], [-4.422, 2.956, 13.942], [-2.039, 3.957, 14.17], [-2.634, 10.724, 14.244], [-0.86, 6.463, 14.51], [0.686, 8.62, 14.534], [3.288, 7.846, 14.585], [1.714, 5.653, 14.725], [-3.197, 7.711, 15.005], [0.138, 1.947, 15.011], [-5.782, 7.142, 15.299], [-6.495, 4.051, 16.054], [-4.334, 9.962, 16.052], [-3.333, 5.138, 16.067], [-1.276, 9.274, 16.074], [-0.197, 4.404, 16.065], [-2.324, 1.935, 16.119], [1.183, 7.186, 16.902], [-1.331, 6.628, 17.153], [3.538, 8.237, 17.194], [2.084, 4.532, 17.486], [0.471, 2.343, 17.595], [-3.681, 7.92, 17.597], [-5.296, 5.729, 17.642], [-1.889, 3.64, 17.998], [-2.577, 10.374, 18.014], [-4.415, 3.115, 18.309], [-1.942, 1.024, 19.11], [-0.95, 8.32, 19.074], [-3.037, 5.845, 19.085], [-7.165, 4.48, 19.109], [-5.074, 10.356, 19.104], [0.118, 5.132, 19.068], [-5.775, 7.229, 19.882], [0.051, 2.52, 20.206], [-3.427, 8.298, 20.209], [-4.912, 4.592, 20.568], [-2.324, 10.765, 20.609], [-2.317, 3.807, 20.601], [0.259, 9.978, 20.666], [3.67, 7.874, 21.044], [-1.207, 6.279, 20.966], [1.142, 7.328, 21.253]]}}], "notes_on_the_results": {"notes": ["in cell 1 the two interfaces together are rich in the semiconductor's anions, as the search could choose among a face's endings and add atoms; a real contact with fewer to draw on could have another barrier", "the search could add or remove atoms at the chemical potentials given, as if from a reservoir, and the interface energy includes what that gained; had the two crystals been their only source, with pure elements left over, the same cells would give 0.80 J/m², or less if those elements reacted in turn"]}, "run_times": ["structure search with the learned potential PET-MAD (156 atoms): 1,203 s on 16 vCPUs (AMD EPYC).", "r²SCAN relaxation in our DFT code (156 atoms): 192 s on 16 vCPUs (AMD EPYC).", "r²SCAN single point in our DFT code (156 atoms): 713 s on 60 vCPUs (Intel Xeon)."]}